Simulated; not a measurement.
{"formula": "(VO)2F4·3H2O", "space_group": "C2/c", "property": "refractive index and optical absorption", "method": {"name": "r²SCAN+U+rVV10 by independent particles, moved to HSE06's gap, without excitons, local fields, phonons or spin–orbit coupling", "program": "dft", "known_error": "We have no test on magnets, and in our tests on 54 other crystals with direct gaps over 1.2 eV, it missed the refractive index measured below the gap by 3% on average."}, "notes": ["In a magnet one shift for all transitions is crude, and those within an ion's own shell, which colour many such crystals, are missing. Local fields would lower the index and the absorption most for light polarised perpendicular to its layers. In our tests on four layered semiconductors, that index less the one within the layers was 0.2 to 0.6 too high, so a large birefringence may be half the real one, and a small one many times too small or of the wrong sign.", "The onsets share the error of HSE06's gap. In our tests on seven magnetic oxides of Ti or V, HSE06's gap was 0.9 to 2.2 eV wider than the measured one.", "Coordinates of k are in the reciprocal axes of the conventional cell.", "The remaining notes are on the crystal's structure and ground state.", "r²SCAN+U+rVV10 can choose the wrong magnetic order, or give one to a crystal that really has none.", "A U can give moments to a compound with one d electron that really has none, as it does the metal SrVO₃, and VO₂, whose ions really pair."], "structure": {"cell": {"a": 14.178, "b": 4.8, "c": 9.439, "beta": 103.13}, "sites": [["V", "8f", 0.1822, 0.1976, 0.1195], ["O", "4e", 0, 0.795, 0.25], ["O", "8f", 0.0956, 0.3474, 0.1704], ["O", "8f", 0.1031, 0.0642, 0.4743], ["H", "8f", 0.0433, 0.3326, 0.7141], ["H", "8f", 0.0633, -0.0187, 0.383], ["H", "8f", 0.1332, 0.2382, 0.4536], ["F", "8f", 0.1983, 0.4562, 0.9672], ["F", "8f", 0.2085, 0.1252, 0.7446]], "relaxed_in": "r²SCAN+U+rVV10 (U = 1 eV on V)", "starting_structure": "a measured one from the Crystallography Open Database"}, "values": {"refractive_index_at_long_wavelengths": 1.64, "electronic_permittivity": 2.7, "refractive_index_at_589_nm": 1.66, "refractive_index_at_589_nm_by_polarisation": {"at 33° from c": 1.55, "along b": 1.64, "at 20° from a": 1.79}, "birefringence_at_long_wavelengths": 0.221, "birefringence_at_589_nm": 0.237, "abbe_number": 46, "onset_of_direct_absorption_at_1_per_μm_eV": 4.56, "onset_above_band_gap_eV": 0.01, "onset_of_direct_absorption_at_10_per_μm_eV": 6.77, "direct_absorption_at_589_nm_per_μm": 0, "efficiency_of_an_ideal_solar_cell_0.5_μm_thick_by_direct_absorption_percent": 0.0}, "ground_state": {"method": "r²SCAN+U+rVV10", "program": "dft", "energy_above_hull_meV_per_atom": 0, "magnetic_order": "antiferromagnetic"}, "notes_on_the_results": {"notes": ["Every transition is moved up by 1.80 eV, which makes the least direct gap 4.56 eV, as in HSE06. That is also its band gap, to within 0.02 eV.", "The transition across r²SCAN+U+rVV10's least direct gap, at a point near k = (0.9, 0.2, 0.07), is forbidden or nearly so: its Kane energy 2|p|²/m is under 0.01 eV. No transition at that point up to 3.0 eV higher has a mean Kane energy of 1 eV.", "The polarisations' onsets lie close together: their spread, from where one reaches 1 per μm to where all do, is 0.02 eV.", "Up to 12 eV, the mean ε₂, smoothed, has 5 peaks, of which the lowest in energy and the most prominent are 2.5 at 7.3 eV, 2.7 at 8.2 eV, 2.9 at 9.4 eV and 3.2 at 10.4 eV.", "The remaining notes are on the crystal's structure and ground state.", "Its volume ends 6% smaller than in the measured structure from which it began. The calculation leaves out thermal and zero-point expansion."]}, "run_times": {"this_property": ["HSE06 single point with band energies (34 atoms, 30 k-points, bands at 6 k-points, spin-polarised): 1.7 min on 16 vCPUs (AMD EPYC).", "r²SCAN+U+rVV10 single point with independent-particle optics, 2 runs (34 atoms, 120 k-points, spin-polarised): 98 s (1 k-point for the optics, 67 empty bands) and 46 min (99 empty bands) on 16 vCPUs (AMD EPYC).", "Together these used 13 vCPU-hours."]}}